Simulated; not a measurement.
{"formula": "Y2Fe2Al", "space_group": "P4/mbm", "property": "electric field gradients and quadrupole couplings", "method": {"name": "r²SCAN", "program": "dft", "known_error": "In our tests on 74 crystals, none a known magnet or with a U, 83 quadrupole couplings lay typically 10% from the measured ones, but small ones can be far off, and in four salts with nearly degenerate d orbitals Fe's Mössbauer splittings were mostly 1.6 to 3 times too large."}, "notes": ["The gradients are for atoms at rest. Vzz is the tensor's principal value of largest size. A coupling is the size of eQVzz/h, for the isotope's tabulated quadrupole moment Q (Stone, IAEA, INDC(NDS)-0833, 2021).", "The gradients are those of the magnetic state, whose order, uneven filling of the orbitals or slight distortion can give a site a gradient or an asymmetry that the structure's symmetry forbids. Where it makes a site's atoms differ, the largest is given. An NQR line leaves out the hyperfine field of that order, which would split it.", "The remaining notes are on the crystal's structure and ground state.", "r²SCAN puts the magnetic metals Cr, Fe and Co too low in energy beside many of their compounds, so one that has been made can seem unstable, most of all where that element is among its competing phases.", "r²SCAN can give a metal moments that are too large, or that the real one lacks, and can choose the wrong order."], "caution": "Some of these results are doubtful; see the notes after them.", "values": {"sites": {"Y": {"Vzz_1e21_V_per_m2": 2.58, "asymmetry": 0.22}, "Fe": {"Vzz_1e21_V_per_m2": 1.54, "asymmetry": 0.76}, "Al": {"Vzz_1e21_V_per_m2": 1.87, "asymmetry": 0.0, "Vzz_axis": "along c", "isotope": "27Al", "quadrupole_coupling_size_MHz": 6.65, "highest_NQR_line_MHz": 1.99}}}, "structure": {"cell": {"a": 6.967, "c": 4.153}, "sites": [["Y", "4g", 0.1792, 0.6792, 0], ["Fe", "4h", 0.3832, 0.8832, 0.5], ["Al", "2b", 0, 0, 0.5]], "relaxed_in": "r²SCAN", "starting_structure": "a calculated one from the Alexandria database"}, "ground_state": {"method": "r²SCAN", "program": "dft", "energy_above_hull_meV_per_atom": 135, "magnetic_order": "ferromagnetic"}, "notes_on_the_results": {"notes": ["By Löwdin's projections, Al's p orbital along the axis of Vzz holds 0.80 electrons, and the two across it 0.93 each on average. These counts move charge from anions to cations, so they compare only between sites with like neighbours, and to about 0.03 electron. In our tests an imbalance of under 0.2 electron followed the gradient poorly.", "At Y and Fe, a coarser mesh of k-points may change the gradient by up to a quarter, or by 0.04 × 10²¹ V/m² where it is small."]}, "run_times": {"this_property": ["r²SCAN single point with electric field gradients, 2 runs (10 atoms, spin-polarised): 47 s (980 k-points) and 1.9 min (1,944 k-points) on 16 vCPUs (Intel Xeon).", "r²SCAN single point (10 atoms, 400 k-points, spin-polarised): 82 s on 4 vCPUs (Intel Xeon).", "Together these used 49 vCPU-minutes."]}}